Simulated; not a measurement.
{"formula": "AmScSb", "space_group": "P4/nmm", "property": "relaxed structure and formation energy", "method": {"name": "r²SCAN+rVV10", "program": "dft", "known_error": "On compounds of Pa to Cm in our tests, with or without rVV10, it missed over 50 measured formation enthalpies by 0.07 to 0.08 eV per atom and 147 volumes by 2.2% on average."}, "notes": ["DFT took every step of the relaxation. No distortion of lower symmetry was looked for, except any that an order of spins or orbitals brings, so the crystal may be unstable against one.", "The values with spin–orbit coupling rest on a further run, with no atom moved and the spins started along c. All the others leave it out. With Pa to Cm we haven't tested the coupling's effect on the formation energy against measurement, and it can differ much between functionals and between programs.", "The hull is built from a list of measured and predicted phases of these elements, in the same method. Most of those were relaxed by a learned potential and then loosely by DFT, which in a few left the potential's cell as it was.", "In our tests the cohesive energies of 22 transition metals missed by 0.4 eV per atom on average, and a compound carries its elements' errors in proportion.", "In our tests the cohesive energies of Th to Cm missed by up to 1 eV per atom.", "The density takes Am's mass number as 243.", "The states at the Fermi level are averaged over about 0.1 eV.", "Nearly all the compounds of Am from which the hull is built are copies of like elements' compounds, so a missing competing phase is likelier than usual.", "A partly filled 5f shell has several states in r²SCAN, and a calculation can end in one that is up to 0.1 eV per atom above the lowest, with another gap and another ranking of the magnetic orders. In our tests, r²SCAN's volumes for metals with moments on americium ran from 4 to 15% too large. In our tests against measurement, r²SCAN bound trivalent americium too weakly, by about 0.8 eV for each Am atom, and tetravalent by 0.4. So it can make americium divalent where it really isn't.", "The moments on americium are the spins alone, without the orbital moment. In trivalent americium, the usual kind, the orbital moment cancels the spin, so americium may really have no moment.", "Americium has no stable isotope, so this crystal is radioactive.", "DFT can miss strong correlation in the 5f bands of americium, so the real states at the Fermi level may be quite different.", "r²SCAN+rVV10 can give a metal moments that are too large, or that the real one lacks, and can choose the wrong order."], "caution": "Some of these results are doubtful; see the notes after them.", "structure": {"origin_choice": 2, "cell": {"a": 4.487, "c": 8.161}, "sites": [["Am", "2c", 0.25, 0.25, 0.356], ["Sc", "2a", 0.75, 0.25, 0], ["Sb", "2c", 0.25, 0.25, 0.7555]], "relaxed_in": "r²SCAN+rVV10", "before_relaxation": {"source": "a guess, made by putting other elements into another crystal's structure, with its cell estimated from like compounds, by learned potentials and a fit to DFT's volumes", "space_group": "P4/nmm", "origin_choice": 2, "cell": {"a": 4.443, "c": 8.383}, "sites": [["Am", "2c", 0.25, 0.25, 0.3472], ["Sc", "2a", 0.75, 0.25, 0], ["Sb", "2c", 0.25, 0.25, 0.7445]]}}, "values": {"formation_energy_eV_per_atom": -0.933, "energy_above_hull_meV_per_atom": 12, "cohesive_energy_eV_per_atom": 4.14, "band_gap_eV": 0.0, "states_at_fermi_level_per_eV_per_atom": 0.51, "unenhanced_sommerfeld_coefficient_mJ_per_K2_per_mol_of_atoms": 1.2, "density_g_per_cm3": 8.28, "volume_Å3_per_atom": 27.39, "magnetic_order": "ferromagnetic", "kind_of_order_is_decided_in_this_method": true, "net_moment_μB_per_formula_unit": 8.93, "formation_energy_with_spin_orbit_eV_per_atom": -0.91, "band_gap_with_spin_orbit_eV": 0.0, "states_at_fermi_level_with_spin_orbit_per_eV_per_atom": 0.79, "dimensions_of_bonding": 3, "is_polar": false, "nearest_neighbours_Å": {"Sc–Sb": 3.0, "Am–Sb": 3.26}, "neighbours": {"Am": "5 Sb (1 at 3.26 and 4 at 3.30 Å), 4 Sc at 3.67 Å and 4 Am at 3.95 Å", "Sc": "4 Sb at 3.00 Å, 4 Sc at 3.17 Å and 4 Am at 3.67 Å", "Sb": "4 Sc at 3.00 Å and 5 Am (1 at 3.26 and 4 at 3.30 Å)"}, "lowest_mixture_of_other_formulas": [{"formula": "Am2Sb", "space_group": "I4/mmm", "share_of_atoms": 0.5, "formation_energy_eV_per_atom": -0.933, "structure_is_by_analogy": true}, {"formula": "Sc2Sb", "space_group": "P4/nmm", "share_of_atoms": 0.5, "formation_energy_eV_per_atom": -0.915, "structure_is_from": "the Materials Project"}], "energy_above_that_mixture_meV_per_atom": -9}, "notes_on_the_results": {"notes": ["The formation energy is relative to double hcp Am (antiferromagnetic in r²SCAN+rVV10, unlike the real metal), hcp Sc (ferromagnetic in r²SCAN+rVV10, unlike the real metal; the moments lower that metal by about 40 meV per Sc atom) and rhombohedral Sb.", "The crystal lies 12 meV per atom above another structure of this formula, one built by analogy with a form of NdScSb, in space group I4/mmm. That structure has a formation energy of −0.945 eV per atom and 27.2 Å³ per atom, and is listed with 6 atoms in its primitive cell. On its own mesh of k-points, that structure's gap is zero in r²SCAN+rVV10 (a full calculation may find another magnetic order, and a gap that differs by about 1 eV).", "The relaxed crystal is itself among the listed phases, one built by analogy with a form of TbScSb.", "Spin–orbit coupling's change in the states at the Fermi level is so large that it may come from a sharp peak in the density of states, and is then unreliable."]}, "run_times": {"relaxation_and_ground_state": ["r²SCAN+rVV10 single point, 7 runs (6 atoms, spin-polarised): from 30 s to 2.6 min (both of those: 294 k-points, light settings) on 4 vCPUs (Intel Xeon), summing to 9.3 min.", "r²SCAN+rVV10 single point, 6 runs (spin-polarised): from 15 s (12 atoms, 144 k-points, light settings) to 64 s (12 atoms, 256 k-points) on 16 vCPUs, summing to 4.0 min.", "r²SCAN+rVV10 relaxation, 2 runs (spin-polarised): 54 s (6 atoms, 216 k-points, 5 steps) and 89 s (12 atoms, 144 k-points, 4 steps) on 16 vCPUs.", "r²SCAN+rVV10 single point with band energies (6 atoms, 512 k-points, bands at 144 k-points, spin-polarised): 47 s on 16 vCPUs (Intel Xeon).", "r²SCAN+rVV10 single point with band energies (6 atoms, 512 k-points, bands at 3 k-points, spin-polarised): 53 s on 4 vCPUs (Intel Xeon).", "r²SCAN+rVV10 single point with density of states (6 atoms, 128 k-points, 1,024-point k-mesh for the density of states, spin-polarised): 23 s on 16 vCPUs (Intel Xeon).", "r²SCAN+rVV10+SOC single point with density of states (6 atoms, 128 k-points, 1,024-point k-mesh for the density of states): 2.0 min on 16 vCPUs (Intel Xeon).", "Together these used 3.2 vCPU-hours."]}}